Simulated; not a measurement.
{"fragment": "Si2H6", "formula": "Si2H6", "covered_by": "I*, 8 in the cell, or 5.2 a nm²", "face": "NbSi₂(10-12)", "about": "Part of a network of reactions for the thermal atomic layer deposition of NbSi2 on itself. The slab was cut from the crystal at rev-vdW-DF2's lattice (a = 4.810, c = 6.607 Å), and is 7.6 Å thick, with its lowest 52% of atoms held and Si outermost. In rev-vdW-DF2 it had the lowest surface energy, by only 1 to 3%, of 24 endings of 6 low-index faces that aren't polar, each in its smallest cell, at chemical potentials midway between those of the film's equilibria with its two neighbouring solids. In rev-vdW-DF2's tests of this slab with Cl, CO and an adatom, a finer k-mesh than the energies' moved an energy of adsorption by up to 0.006 eV (0.5%), a wider cell (where the site was the same) by 0.01 eV (1.0%), and more held layers by 0.03 eV (2.5%), where the percentages are of those energies' mean size.", "method": "Plane-wave PAW DFT in our DFT code. rev-vdW-DF2 made the structures and vibrations, from starts that learned potentials proposed, and r²SCAN+rVV10, optB88-vdW and RPBE are single points on those structures. optB88-vdW is close kin to rev-vdW-DF2, so their agreement shows little. RPBE has no dispersion, so it binds large fragments too weakly, to the slab and to each other. A star marks what is adsorbed. Energies are electronic, with no zero-point energy unless they say so. PET-MAD ran with D3 dispersion. The slab is Nb27Si60, with its lowest 45 atoms held, in a cell of 1.53 nm² by 27.5 Å, with a dipole correction. Its k-mesh is 2×2 shifted for structures and 3×3 shifted for energies, which are extrapolated from a Gaussian smearing of 0.2 eV. Each energy had a search for lower electronic states. rev-vdW-DF2's also tested for a magnet, and the other methods have spin only where it found one. In a bond or a structure the slab's atoms are marked (s) and the layer's (l), and z is from the slab's highest atom under the layer alone. Atoms count as bonded within 1.22 times the sum of their covalent radii plus 0.1 Å, and hollows of different stacking aren't told apart. Wavenumbers are with the slab held still, so by the reduced mass the stretch of a bond to one of its atoms is too low, by up to about half where that atom is much the lighter. The layer is held still too, so the stretch of a heavy atom's bond to one of its light atoms can be several times too low. The layer's copies are spectators, and whatever the equation names is added to them. Every structure has that same count, which stay whole on the slab but are arranged anew, and its energy is taken against the layer alone, as its own search arranged it, which needn't be the lowest way. What is added can squeeze the spectators into the rest of a small cell, which can cost more than on a wide face at this coverage. Only a metal atom that is added, bare or in a complex, may bond to spectators, and not if one of its ligands is their like. Any other bond to one counts as another species, and so as another step. Whether such a layer would form, or last at a process's temperature, isn't tested here.", "the_layer_alone_in_rev-vdW-DF2": {"copies_by_their_bonds": {"I to 1 Nb and 1 Si": 6, "I to 1 Si": 2}}, "known_errors": ["Against 9 binding energies of H, O and small molecules on Ru, Rh and Ir, derived from measurements, the mean absolute error was 0.33 eV (29% of the mean size) in rev-vdW-DF2, 0.49 (43%) in r²SCAN+rVV10, 0.33 (29%) in optB88-vdW and 0.29 (25%) in RPBE. In rev-vdW-DF2, all of them were too strong. RPBE's error is mostly that of NH₃ and two alkanes, which it binds too weakly or not at all. In rev-vdW-DF2, 7 differences between them of over 0.2 eV (0.61 on average) were 25% off, and 100% had the right sign. So rev-vdW-DF2 missed our pass mark (0.2 eV and 25%, with differences under 50% off and 85% right in sign). Trends between faces are barely tested. No measured case had a halogen, a precursor or a large ligand, or was on Mo or a compound.", "That check is of clean faces. Among spectators only two values were checked, water's binding among O on Ru and CO's barrier to burning among O on Rh (with 0.44 of a layer, against the measured 0.5), and the mean absolute error was 0.18 eV (20% of the mean size) in rev-vdW-DF2, 0.33 (37%) in r²SCAN+rVV10, 0.18 (21%) in optB88-vdW and 0.27 (30%) in RPBE. These are too few for a pass.", "A lower arrangement may exist. A fragment that is no step's reactant has seldom had such a start.", "Of 161 random states and tops on covered faces, a search twice as long from another seed found one lower by over 0.1 eV for 29 (18%), by 1.12 eV at most, and only a higher one for 25. It found one for 1 of the 2 that had none.", "In 14 random cases with no spin in the narrower cells, VASP's r²SCAN+rVV10 gave the saddles' heights over their two ends within 0.008 eV of this program's on average (1.0% of their mean size), and 0.04 eV at worst."], "search": "The learned potential PET-MAD relaxed 56 starts, and then 32 changes to the lowest. The starts brought the free molecule down onto the layer or into a hole in it, or took its poses from the clean face, so a lower form may lie behind a barrier. Some were set aside, as it broke up (5 starts); it bonded to a spectator (5 starts). Another learned potential relaxed the lowest again. DFT relaxed 6 of the proposed structures.", "reaction": "Si2H6(g) → Si2H6*", "its_energy_eV": {"covered": {"rev-vdW-DF2": -0.44, "r²SCAN+rVV10": -0.43, "optB88-vdW": -0.55, "RPBE": 0.44, "range": "0.99 eV, 213% of their mean size (0.12 eV without RPBE)", "signs": "differ, but only by RPBE's"}, "clean": {"rev-vdW-DF2": -0.98, "r²SCAN+rVV10": -1.0, "optB88-vdW": -0.82, "RPBE": -0.14}}, "rise_from_the_clean_face_eV": {"rev-vdW-DF2": 0.54, "r²SCAN+rVV10": 0.57, "optB88-vdW": 0.26, "RPBE": 0.58, "range": "0.32 eV, 66% of their mean size (0.31 eV without RPBE)", "signs": "agree"}, "in_rev-vdW-DF2": {"bonded": "it lies clear of the slab", "bonded_on_the_clean_face": "Si to 2 Nb and 1 Si; H to 1 Nb (×2)", "bonds_to_the_slab_Å": "none, and the nearest contact is 2.89 Å", "own_bonds_Å": {"Si1–H2": 1.49, "Si1–H3": 1.5, "Si1–H4": 1.49, "Si1–Si5": 2.35, "Si5–H6": 1.49, "Si5–H7": 1.5, "Si5–H8": 1.5}, "bader_charge_e": -0.04, "bader_charges_e": {"Si1": 1.92, "H2": -0.65, "H3": -0.65, "H4": -0.64, "Si5": 1.93, "H6": -0.64, "H7": -0.65, "H8": -0.65}, "work_function_eV": {"the_layer_alone": 4.75, "with_it": 4.71}, "wavenumbers_cm-1": "45 50 54 72 94 119 153 377 397 421 598 604 791 874 888 891 906 910 2115 2125 2140 2145 2153 2158", "to_the_nearest_spectators_Å": ["Si5–I(l) 3.98", "Si1–I(l) 4.05", "Si5–I(l) 4.07"], "structure_Å": "Si1 0.00 0.00 3.46; H2 -0.92 1.15 3.71; H3 0.66 0.20 2.14; H4 1.06 -0.01 4.52; Si5 -1.18 -2.03 3.42; H6 -2.29 -2.04 4.43; H7 -0.25 -3.16 3.71; H8 -1.76 -2.22 2.06; I(l) -3.66 -4.98 2.42; I(l) 2.99 2.55 2.46; I(l) -3.89 0.57 1.85"}, "notes": ["Si2H6* is bound differently on the clean face (Si to 2 Nb and 1 Si; H to 1 Nb (×2)), so the two faces' values are of unlike states."], "doubts": ["Some of these results are doubtful; see the notes after them."], "notes_on_the_results": {"doubts": ["Si2H6*, with the layer, moves an atom of the slab by about 0.78 Å, so it doesn't simply lie on the face as that was cut.", "In rev-vdW-DF2 1 of 6 starts of Si2H6* didn't stay as they were. The lowest of those became SiH3SiH2* + H*, 0.07 eV below the given state, which may be short-lived.", "In rev-vdW-DF2 2 of 4 starts of Si2H6* on the clean face didn't stay as they were. The lowest of those became SiH3SiH2* + H*, 0.05 eV above the given state, which may be short-lived.", "On PET-MAD 15 of 40 starts of Si2H6* on the clean face broke up, so it may split as it lands. Its state is only the lowest that stayed whole."]}, "run_times": ["a search for a fragment's layers with the learned potential PET-MAD (103 atoms): 1,825 s on 16 vCPUs (AMD EPYC).", "anneals by molecular dynamics, and relaxations with a learned potential, and not DFT (95 atoms): 102 s on one shared H100.", "relaxations with a learned potential, and not DFT, 2 runs (95 to 103 atoms): 1 to 2 s each on one shared H100.", "rev-vdW-DF2 relaxation of a slab in our DFT code, 10 runs (95 to 103 atoms): 98 to 351 s each on 16 vCPUs (AMD EPYC).", "rev-vdW-DF2 single point on a slab in our DFT code, with a search for lower electronic states, 6 runs (95 to 103 atoms): 25 to 393 s each on 16 vCPUs (AMD EPYC).", "a search for a fragment's poses with the learned potential PET-MAD (95 atoms): 325 s on 16 vCPUs (AMD EPYC).", "a search for a fragment's poses among spectators with the learned potential PET-MAD, 2 runs (103 atoms): 635 to 678 s each on 16 vCPUs (AMD EPYC).", "r²SCAN+rVV10 single point on a slab in our DFT code, with a search for lower electronic states, 4 runs (95 to 103 atoms): 170 to 255 s each on 16 vCPUs (AMD EPYC).", "optB88-vdW single point on a slab in our DFT code, with a search for lower electronic states, 4 runs (95 to 103 atoms): 61 to 113 s each on 16 vCPUs (AMD EPYC).", "RPBE single point on a slab in our DFT code, with a search for lower electronic states, 4 runs (95 to 103 atoms): 53 to 89 s each on 16 vCPUs (AMD EPYC, Intel Xeon).", "rev-vdW-DF2 force constants of an adsorbate by finite differences in our DFT code, 2 runs (103 atoms): 529 to 533 s each on 16 vCPUs (AMD EPYC).", "rev-vdW-DF2 relaxation with a molecule's height held in our DFT code, with the learned potential PET-MAD choosing the steps, 2 runs (103 atoms): 135 to 159 s each on 16 vCPUs (AMD EPYC)."]}